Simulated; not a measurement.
{"formula": "Lu4Hf3O12", "space_group": "P-1", "property": "point defect", "of": {"defect": "Hf on Lu's site", "site": ["Lu", "2i", 0.3882, 0.6986, 0.8662]}, "method": {"name": "r²SCAN supercell at one k-point, searched from several starting structures in PBEsol, relaxed in VASP, given its energies by single points in our DFT code, corrected for its size, and set against HSE06's band edges", "program": "VASP 6.6.1 for the supercells' structures, with our DFT code for their energies, our DFT code for the band edges and the permittivity, and pydefect 0.10.1 for the correction", "known_error": "This sort of defect wasn't checked systematically, but donors' levels deeper than 0.1 eV were 0.4 eV from measured ones on average, and anion vacancies' 0.6 eV; formation energies were 0.5 eV off for Schottky and Frenkel pairs, nearly all in halides, and a like calculation of neutral oxygen vacancies was 0.8 eV off. All those tests but the oxygen vacancies' had VASP's energies for the supercells, and not our DFT code's. The cells weren't relaxed again in our DFT code, which would usually change the energies only slightly."}, "notes": ["Where Hf has a partly filled d or f shell, its levels are less sure, since r²SCAN misplaces such a shell.", "Each charge's spin was chosen at a k-point that splits degenerate levels, and in PBEsol unless another came close there, so a higher one may be the true one. Only the nearest neighbours are listed, so longer bonds may be left out. HSE06 often makes so wide a gap too narrow, by a few tenths of an eV or, in the widest, by over 2 eV, so levels may lie further from one edge or both than is given, and one just inside the true gap may be missed. The edges' error also passes into the formation energies of charged states, and of those with a shallow or localised carrier.", "The remaining notes are on the crystal's structure and ground state.", "The gap in r²SCAN is typically 20 to 30% too narrow, by our tests.", "With spin–orbit coupling a gap in r²SCAN is usually too narrow, so it needn't be nearer the real one than the gap without."], "caution": "Some of these results are doubtful; see the notes after them.", "values": {"host_band_gap_eV": 6.2, "stable_charges": [1, -1], "further_charges_may_be_stable": true, "transition_levels": [{"charges": "+1/-1", "above_valence_band_eV": 5.28, "below_conduction_band_eV": 0.92}], "formation_energy_with_fermi_level_at_valence_band_top_eV": {"+1": -4.41, "-1": 6.15}, "formation_energy_with_fermi_level_in_mid_gap_eV": -1.31, "growth_for_these_energies": {"favours_the_defect": "most", "chemical_potentials_from_elements_at_0_K_eV": {"Hf": -0.06, "Lu": -1.25}, "in_equilibrium_with": ["solid HfO₂ from the Materials Project", "solid Hf₆O (structure by analogy)"]}, "opposite_growth": {"chemical_potentials_from_elements_at_0_K_eV": {"Hf": -9.34, "Lu": -8.0}, "in_equilibrium_with": ["O₂ gas at 1000 K and 1 bar", "solid Lu₂O₃ from the Materials Project"], "adds_to_formation_energy_eV": 2.53}}, "structure": {"cell": {"a": 6.237, "b": 6.259, "c": 6.438, "alpha": 99.86, "beta": 98.75, "gamma": 99.48}, "sites": [["Lu", "2i", 0.3063, 0.1349, 0.6112], ["Lu", "2i", 0.3882, 0.6986, 0.8662], ["Hf", "1a", 0, 0, 0], ["Hf", "2i", 0.1509, 0.6039, 0.3291], ["O", "2i", 0.0284, 0.6771, 0.8864], ["O", "2i", 0.0822, 0.9185, 0.3075], ["O", "2i", 0.1721, 0.4267, 0.5736], ["O", "2i", 0.3157, 0.0699, 0.941], ["O", "2i", 0.4142, 0.5812, 0.1787], ["O", "2i", 0.4149, 0.8116, 0.5681]], "relaxed_in": "r²SCAN", "starting_structure": "a guess, made by putting other elements into another crystal's structure, and relaxing or resizing it with learned potentials"}, "ground_state": {"method": "r²SCAN", "program": "our DFT code", "energy_above_hull_meV_per_atom": 0, "magnetic_order": "none"}, "notes_on_the_results": {"notes": ["Charges from +1 to −3 were calculated, in a supercell of 76 atoms whose images lie 9.5 Å apart. There, at one mean-value k-point, away from Γ, VASP relaxed 22 defect structures with PBEsol, and then, with r²SCAN, the best at each charge that the defect held. A relaxation stops, often at its first step in the second functional, once it is predicted to gain under 4 meV more in the first or 8 meV in the second, and that gain is counted. One that runs out of steps may have up to 50 meV left. The size correction (after Kumagai and Oba) uses a static permittivity of 16.2 to 19.9 by axis. Of two sites it is on the one that is lowest at a charge of +1, by 0.05 eV in PBEsol. Its other charges were started only there, and on another site its levels may differ.", "Aligned by the mean electrostatic potential, HSE06's valence-band top lies 0.82 eV below r²SCAN's, and its conduction-band bottom 0.32 eV above r²SCAN's, whose gap is 5.06 eV with the supercell's settings. These values leave out spin–orbit coupling, which narrows the ground state's gap by 0.15 eV. Unless it is said below, a deep level stays put while those edges move, so its depth changes by that edge's shift.", "The formation energies and levels are from single points in our DFT code with r²SCAN, at the same k-point, on the structures that VASP relaxed: the perfect cell's and the defect's at charges of +1, 0, −1, −2 and −3, and also as the trapped electron distorts it. The elements' energies are our DFT code's too, as the chemical potentials are. The structures, the spins, the orbitals that decide which states count and the relaxation that follows a capture are VASP's. So are r²SCAN's own gap and band edges above.", "The level (+1/−1) takes more than one electron at once (negative U), and there the charge 0 lies 0.17 eV higher with its electron self-trapped (and its self-interaction taken out).", "At a charge of +1, it has 7 O at 2.08 to 2.29 Å, where Lu had 7 O at 2.18 to 2.42 Å. At a charge of −1, it has 5 O at 2.05 to 2.29 Å, where Lu had 7 O at 2.18 to 2.42 Å (of which 2 O are now 2.58 to 2.91 Å away), and lies 0.5 Å off the site. At a charge of −3, it has 7 O at 2.06 to 2.28 Å, where Lu had 7 O at 2.18 to 2.42 Å.", "The following capture's numbers are only for information, and aren't settled, since the energy of one of its two charges isn't. At a charge of −3 the defect can capture a hole from the valence-band top, which frees 5.40 eV. The atoms then move, by 18.5 amu^½ Å in mass-weighted distance, and give 1.13 eV to phonons, so the emission peaks at 4.28 eV. Of that relaxation, 0.21 eV is the correction for the cell's size, mostly for the ions' polarisation beyond it. The motion and its forces are only those within the cell. By the forces that set off that motion, the phonons' mean energy is 38 meV, and so the Huang–Rhys factor is 29. That makes the band 0.49 eV wide at half its height in the cold, and 0.62 eV at 300 K. The two states' parabolas cross 4.1 eV up, which is the classical barrier to capture without light. Any error in HSE06's gap passes into these energies. This capture is at the level (−2/−3), 5.40 eV above the valence-band top and 0.79 eV below the conduction-band bottom. That isn't among the levels above, since the state at a charge of −2 misses being stable by 0.04 eV where it comes nearest. In that state, with one unpaired electron and 39% of the atoms' spin on two Hf, it has 6 O at 2.05 to 2.35 Å, where Lu had 7 O at 2.18 to 2.42 Å (of which 1 O is now 2.73 Å away), and lies 0.3 Å off the site.", "At a charge of −3, but for the move of the conduction-band bottom to HSE06's, electrons are bound hardly more deeply than in the perfect crystal, if at all, and may lie on the host. So that charge isn't counted. Whether a charge more negative than −1 is stable isn't known, since that turns on an energy that this method can't give.", "These numbers aren't settled, and are only for information. With the Fermi level at the valence-band top, the formation energy came out at 11.63 eV at a charge of −2 and 17.04 eV at −3. Counted from the valence-band top, the runs put the level (−1/−3) at 5.44 eV.", "With the Fermi level at the valence-band top, the formation energy is 1.04 eV at a charge of 0. By these runs that charge is never stable.", "O₂ is taken as no richer than at 1000 K and 1 bar, and all else is at 0 K. With the Fermi level less than 4.41 eV above the valence-band top, or less than 0.05 eV below the conduction-band bottom, its energy is below zero, so it would form until it had pushed the Fermi level back."]}, "run_times": {"this_property": ["Our DFT code, r²SCAN single point (19 atoms, 48 k-points): 23 s on 4 vCPUs (AMD EPYC).", "Our DFT code, HSE06 single point with band energies (19 atoms, 3×3×3 k-mesh, bands at 6 k-points): 2.7 min on 16 vCPUs (AMD EPYC).", "Our DFT code, r²SCAN single point with band energies (19 atoms, 100 k-points, bands at 4 k-points): 15 s on 16 vCPUs (AMD EPYC).", "Our DFT code, r²SCAN DFPT Γ-point phonons, permittivity and Born charges with their ground state (19 atoms, 48 k-points, further k-points of its own for the field's response): 81 s on 16 vCPUs (AMD EPYC).", "pydefect, finite-size charge corrections, 34 runs: 2 to 5 s each on 4 vCPUs, summing to 88 s.", "Our DFT code, r²SCAN single point, 7 runs (76 atoms, 1 k-point): from 28 s to 1.7 min (charged cell) on 4 vCPUs (Intel Xeon), summing to 6.8 min.", "Our DFT code, r²SCAN single point with band energies (19 atoms, 100 k-points, bands at 14 k-points): 66 s on 4 vCPUs (Intel Xeon).", "Its runs, timed or not, include those on the perfect crystal, and any on an element, but not those behind its hull of competing phases."]}}